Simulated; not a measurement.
{"title": "The residual resistivity of Rh (fcc) with Zn on sites of Rh, 12.0 for each 100 of all its sites", "composition, at.%": {"Rh": 88.0, "Zn": 12.0}, "the perfect crystal": "Rh (fcc), Fm-3m (225)", "series": ["The residual resistivity of Rh (fcc) with Zn on sites of Rh", "The residual resistivity of Rh (fcc) with defects, about 12 for each 100 of all the crystal's sites", "The residual resistivity of metals with Zn on sites of the host, about 12 for each 100 of all the crystal's sites"], "method": "The Kubo–Greenwood formula, summed by our own script on the levels and velocities of plane-wave PAW DFT in VASP 6.6.1, in r²SCAN, PBEsol and LDA, all on structures that PBEsol relaxed at 400 eV on 2×2×2 k-points. Each method has one self-consistent run on each cell, on 8 other inequivalent k-points, at 400 eV, with a Gaussian smearing of 0.1 eV and the PBE PAW datasets Zn and Rh. The runs have no spin, and no moments were tried. A periodic cell conducts perfectly by itself, so each one's conductivity, as a mean over directions, was summed with an added scattering rate η of 0.1 to 0.5 eV (a Lorentzian's half width), and fitted to 1/(ρ + aη) + cη. The result is the cells' mean ρ, and the extrapolation is our own. The atoms are at rest, so it leaves out phonons, as well as grain boundaries, surfaces, spin–orbit coupling and localisation beyond the cell.", "structures found by": "Three supercells of different shapes each had 208 Rh sites. In each, 25 random Rh atoms were replaced by Zn. Each cell was shaken and relaxed on the learned potential PET-MAD, and PBEsol then relaxed its atoms and its cell. The disorder is frozen in, and wasn't annealed. We didn't calculate whether the crystal would hold so much, or would hold it in this form, so a real film may instead have other defects, clusters or a second phase.", "our tests": "We compared about 680 of our results with about 3 defects for each 100 sites, in PBEsol, with the dilute limit by another method and program, which they needn't match exactly. In hosts with ample carriers, about 530 defects with no spin gave a median of 0.99 times that limit, with four fifths between 0.78 and 1.22 times, and all between 0.3 and 2.5. Another 70 weak scatterers, whose limit is under 5 µΩ·cm, gave 0.8 to 2.3 times, and 34 that were run with spin 0.2 to 1.9. In semimetals and other hosts with few carriers, 46 gave 0.1 to 3.3 times. That leaves out the cases that we call unresolved and ten whose guests lay in another place, and no larger amount was compared. The functionals share these errors, so their spread is no bound on them.", "lab check": "This method narrowly passed its lab check on crystals. r²SCAN (or PBEsol, for three with moments) was off by a factor of 1.32 on average, where our limit for passing is 1.35, against the measured residual resistivities of 21 crystals with 2 to 26% of vacancies or solutes. It gave 0.6 to 1.3 times the measured value, but 3.5 times for one nitride whose perfect crystal is unstable. It put in the right order all ten pairs that differ only in amount, and whose measured values differ by over 20%. None had interstitials or exchanged atoms, and none was of NiAl, TiN, Ru, Mo, Rh or Ir.", "results": {"r²SCAN": {"the residual resistivity, in µΩ·cm": 37.4, "the same from each cell alone, µΩ·cm": [37.6, 35.0, 39.6], "the same from η of 0.2 to 0.6 eV, µΩ·cm": 37.6, "the same for the perfect crystal, which should give zero, µΩ·cm": 0.3, "states at the Fermi level, per eV and atom": 1.1, "the perfect crystal's states there": 1.1}, "PBEsol": {"the residual resistivity, in µΩ·cm": 37.2, "the same from each cell alone, µΩ·cm": [36.7, 36.0, 38.9], "the same from η of 0.2 to 0.6 eV, µΩ·cm": 37.4, "the same for the perfect crystal, which should give zero, µΩ·cm": 0.3, "states at the Fermi level, per eV and atom": 1.2, "the perfect crystal's states there": 1.2}, "LDA": {"the residual resistivity, in µΩ·cm": 36.9, "the same from each cell alone, µΩ·cm": [36.5, 35.7, 38.6], "the same from η of 0.2 to 0.6 eV, µΩ·cm": 37.2, "the same for the perfect crystal, which should give zero, µΩ·cm": 0.3, "states at the Fermi level, per eV and atom": 1.2, "the perfect crystal's states there": 1.2}}, "the methods' range, as % of their mean": 1, "the resistivity over the number of defects for each 100 of all the sites, µΩ·cm": {"r²SCAN": 3.1, "PBEsol": 3.1, "LDA": 3.1}, "the relaxed cells, in PBEsol": {"density, g/cm³": 12.2, "the perfect crystal's density, g/cm³": 12.7, "swelling over the perfect crystal with as many sites, % by volume (unsure by 0.5 points or more)": -0.1, "the largest principal strain of any cell against the perfect crystal, at equal volumes, % (unsure by up to 2 points)": 0.1, "rms move of the atoms from their sites, Å": 0.02, "shortest and typical distance from an atom of the first element to the nearest of the second, Å": {"Zn–Zn": [2.65, 2.69], "Zn–Rh": [2.64, 2.66], "Rh–Rh": [2.62, 2.65]}}, "the first cell": {"vectors, Å": [[3.773, -9.443, 9.435], [3.767, -7.554, -11.319], [13.201, 5.669, 0.004]], "atoms, Å": [["Zn", 15.1, -13.21, -1.88], ["Zn", 18.85, -9.43, -1.87], ["Zn", 15.08, -11.32, 0.0], ["Zn", 7.55, -5.66, -9.43], ["Zn", 5.65, -9.44, -7.56], ["Zn", 11.32, -3.79, -7.55], ["Zn", 5.65, -11.34, -5.66], ["Zn", 15.09, -5.68, -1.88], ["Zn", 9.43, -13.21, 0.02], ["Zn", 5.64, -7.56, -5.67], ["Zn", 7.55, -9.45, -1.87], ["Zn", 13.21, -9.44, 3.79], ["Zn", 5.65, -5.66, -3.78], ["Zn", 9.44, -3.79, -1.89], ["Zn", 16.96, -3.77, 5.66], ["Zn", 1.89, -3.78, -5.66], ["Zn", 5.65, -3.78, -1.88], ["Zn", 7.5, -1.88, -1.89], ["Zn", 9.44, 0.0, -1.89], ["Zn", 3.77, -7.55, 0.01], ["Zn", 9.44, -1.89, 0.03], ["Zn", 9.4, -7.55, 5.65], ["Zn", 11.32, -5.65, 5.68], ["Zn", 13.21, -3.77, 5.66], ["Zn", 11.31, 3.78, 0.01], ["Rh", 16.96, -3.77, -9.44], ["Rh", 16.96, -5.68, -7.55], ["Rh", 16.97, -7.55, -5.64], ["Rh", 15.09, -11.31, -3.75], ["Rh", 16.98, -9.44, -3.78], ["Rh", 18.86, -7.56, -3.77], ["Rh", 16.97, -11.31, -1.89], ["Rh", 11.3, -5.68, -9.43], ["Rh", 13.21, -3.77, -9.43], ["Rh", 15.07, -1.89, -9.42], ["Rh", 9.42, -9.43, -7.54], ["Rh", 11.31, -7.54, -7.55], ["Rh", 13.2, -5.67, -7.54], ["Rh", 15.08, -3.78, -7.53], ["Rh", 9.42, -11.34, -5.65], ["Rh", 11.32, -9.43, -5.67], ["Rh", 13.2, -7.55, -5.65], ["Rh", 15.09, -5.67, -5.65], ["Rh", 16.95, -3.77, -5.67], ["Rh", 9.44, -13.22, -3.74], ["Rh", 11.32, -11.33, -3.78], ["Rh", 13.19, -9.45, -3.77], ["Rh", 15.08, -7.56, -3.78], ["Rh", 16.97, -5.66, -3.78], ["Rh", 9.42, -15.11, -1.89], ["Rh", 11.32, -13.23, -1.89], ["Rh", 13.19, -11.32, -1.89], ["Rh", 15.1, -9.42, -1.9], ["Rh", 16.97, -7.56, -1.89], ["Rh", 16.98, -9.42, 0.02], ["Rh", 18.86, -7.53, 0.01], ["Rh", 5.64, -7.54, -9.43], ["Rh", 9.41, -3.77, -9.43], ["Rh", 7.56, -7.55, -7.54], ["Rh", 9.44, -5.66, -7.53], ["Rh", 13.2, -1.89, -7.54], ["Rh", 15.07, 0.0, -7.55], ["Rh", 7.55, -9.47, -5.67], ["Rh", 9.41, -7.57, -5.64], ["Rh", 11.32, -5.69, -5.64], ["Rh", 13.21, -3.79, -5.66], ["Rh", 15.1, -1.87, -5.65], ["Rh", 7.54, -11.33, -3.77], ["Rh", 9.42, -9.45, -3.78], ["Rh", 11.32, -7.55, -3.76], ["Rh", 13.2, -5.66, -3.78], ["Rh", 15.09, -3.77, -3.76], ["Rh", 7.54, -13.21, -1.88], ["Rh", 9.43, -11.32, -1.89], ["Rh", 11.29, -9.44, -1.89], ["Rh", 13.21, -7.57, -1.88], ["Rh", 16.97, -3.76, -1.89], ["Rh", 7.55, -15.11, 0.0], ["Rh", 11.33, -11.32, 0.0], ["Rh", 13.19, -9.44, 0.02], ["Rh", 15.07, -7.58, 0.02], ["Rh", 16.96, -5.66, 0.01], ["Rh", 13.19, -11.33, 1.9], ["Rh", 15.09, -9.45, 1.9], ["Rh", 16.97, -7.55, 1.88], ["Rh", 3.76, -7.55, -7.56], ["Rh", 5.66, -5.68, -7.54], ["Rh", 7.56, -3.78, -7.52], ["Rh", 7.54, -5.67, -5.67], ["Rh", 9.44, -3.76, -5.65], ["Rh", 11.32, -1.88, -5.65], ["Rh", 13.19, -0.01, -5.66], ["Rh", 5.66, -9.45, -3.76], ["Rh", 7.54, -7.57, -3.79], ["Rh", 9.41, -5.67, -3.77], ["Rh", 11.31, -3.77, -3.79], ["Rh", 13.19, -1.89, -3.78], ["Rh", 15.09, 0.01, -3.77], ["Rh", 5.64, -11.33, -1.9], ["Rh", 9.43, -7.55, -1.89], ["Rh", 11.33, -5.67, -1.88], ["Rh", 13.19, -3.78, -1.88], ["Rh", 15.07, -1.89, -1.88], ["Rh", 7.54, -11.34, 0.0], ["Rh", 9.42, -9.46, 0.02], ["Rh", 11.31, -7.55, 0.0], ["Rh", 13.2, -5.67, 0.0], ["Rh", 15.08, -3.77, 0.01], ["Rh", 7.53, -13.23, 1.9], ["Rh", 9.42, -11.33, 1.89], ["Rh", 11.32, -9.44, 1.89], ["Rh", 13.2, -7.56, 1.9], ["Rh", 15.09, -5.67, 1.88], ["Rh", 16.96, -3.77, 1.89], ["Rh", 15.09, -7.54, 3.78], ["Rh", 16.96, -5.67, 3.78], ["Rh", 3.76, -5.66, -5.66], ["Rh", 5.65, -3.77, -5.67], ["Rh", 7.54, -1.88, -5.63], ["Rh", 3.77, -7.57, -3.77], ["Rh", 7.54, -3.77, -3.77], ["Rh", 9.41, -1.89, -3.76], ["Rh", 11.32, 0.01, -3.77], ["Rh", 13.22, 1.91, -3.77], ["Rh", 5.65, -7.56, -1.88], ["Rh", 7.54, -5.69, -1.89], ["Rh", 11.34, -1.89, -1.88], ["Rh", 13.19, 0.0, -1.88], ["Rh", 5.64, -9.45, 0.01], ["Rh", 7.54, -7.56, 0.01], ["Rh", 9.43, -5.67, 0.02], ["Rh", 11.33, -3.78, 0.02], ["Rh", 13.19, -1.89, 0.0], ["Rh", 15.07, 0.0, 0.0], ["Rh", 5.66, -11.32, 1.89], ["Rh", 7.55, -9.45, 1.89], ["Rh", 9.43, -7.56, 1.9], ["Rh", 11.3, -5.68, 1.9], ["Rh", 13.19, -3.79, 1.9], ["Rh", 15.08, -1.88, 1.9], ["Rh", 7.53, -11.33, 3.78], ["Rh", 9.42, -9.44, 3.78], ["Rh", 11.31, -7.56, 3.78], ["Rh", 13.2, -5.66, 3.77], ["Rh", 15.09, -3.77, 3.75], ["Rh", 13.19, -7.54, 5.67], ["Rh", 15.08, -5.68, 5.67], ["Rh", 3.76, -3.78, -3.76], ["Rh", 5.65, -1.88, -3.8], ["Rh", 7.54, 0.02, -3.77], ["Rh", 3.77, -5.67, -1.88], ["Rh", 11.31, 1.89, -1.9], ["Rh", 13.19, 3.78, -1.88], ["Rh", 5.67, -5.68, -0.01], ["Rh", 7.55, -3.77, 0.0], ["Rh", 11.32, 0.0, 0.01], ["Rh", 13.2, 1.89, 0.01], ["Rh", 5.66, -7.56, 1.89], ["Rh", 7.54, -5.66, 1.88], ["Rh", 9.43, -3.77, 1.89], ["Rh", 11.33, -1.89, 1.9], ["Rh", 13.2, 0.01, 1.89], ["Rh", 5.65, -9.46, 3.76], ["Rh", 7.52, -7.54, 3.77], ["Rh", 9.43, -5.67, 3.77], ["Rh", 11.31, -3.77, 3.77], ["Rh", 13.21, -1.88, 3.78], ["Rh", 15.09, 0.0, 3.76], ["Rh", 5.66, -11.32, 5.67], ["Rh", 7.52, -9.45, 5.66], ["Rh", 15.09, -1.85, 5.66], ["Rh", 11.3, -7.56, 7.54], ["Rh", 13.22, -5.66, 7.55], ["Rh", 15.08, -3.77, 7.56], ["Rh", 1.9, -3.8, -1.89], ["Rh", 3.77, -1.88, -1.88], ["Rh", 5.64, -0.01, -1.9], ["Rh", 3.76, -3.79, 0.01], ["Rh", 5.66, -1.88, 0.01], ["Rh", 7.54, 0.01, -0.01], ["Rh", 9.44, 1.87, -0.01], ["Rh", 3.77, -5.66, 1.88], ["Rh", 5.67, -3.77, 1.86], ["Rh", 7.54, -1.88, 1.88], ["Rh", 9.44, 0.02, 1.89], ["Rh", 11.31, 1.89, 1.88], ["Rh", 3.78, -7.54, 3.77], ["Rh", 5.67, -5.67, 3.77], ["Rh", 7.55, -3.79, 3.76], ["Rh", 9.43, -1.88, 3.77], ["Rh", 11.32, -0.01, 3.78], ["Rh", 5.67, -7.55, 5.66], ["Rh", 7.55, -5.65, 5.67], ["Rh", 9.43, -3.78, 5.66], ["Rh", 11.31, -1.89, 5.66], ["Rh", 5.65, -9.44, 7.55], ["Rh", 7.54, -7.56, 7.56], ["Rh", 9.43, -5.67, 7.56], ["Rh", 1.89, -1.89, 0.0], ["Rh", 3.78, -0.01, 0.0], ["Rh", 5.67, 1.9, 0.0], ["Rh", 1.88, -3.78, 1.89], ["Rh", 3.77, -1.88, 1.88], ["Rh", 5.65, 0.01, 1.88], ["Rh", 3.8, -3.79, 3.76], ["Rh", 3.79, -5.67, 5.66], ["Rh", 3.78, -7.56, 7.55], ["Rh", 3.77, -9.44, 9.42]]}, "run_times": ["relaxations with the learned potential PET-MAD, and not DFT, 4 runs (208 atoms): 21 to 39 s each on 4 vCPUs (AMD EPYC, Intel Xeon).", "PBEsol relaxation, in VASP, 4 runs (208 atoms): 1,520 to 4,390 s each on 32 vCPUs (AMD EPYC, Intel Xeon).", "r²SCAN single point with optical matrix elements, in VASP, 6 runs (208 atoms): 2,583 to 8,479 s each on 32 vCPUs (AMD EPYC).", "PBEsol single point with optical matrix elements, in VASP, 6 runs (208 atoms): 1,540 to 4,804 s each on 32 vCPUs (AMD EPYC, Intel Xeon).", "LDA single point with optical matrix elements, in VASP, 6 runs (208 atoms): 1,987 to 4,554 s each on 32 vCPUs (AMD EPYC, Intel Xeon)."]}